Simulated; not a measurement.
{"formula": "C10H8CoN6O4S2", "space_group": "P-1", "property": "refractive index and optical absorption", "method": {"name": "r²SCAN+rVV10 by independent particles, moved to HSE06's gap, without excitons, local fields, phonons or spin–orbit coupling", "program": "dft", "known_error": "We have no test on magnets, and in our tests on 54 other crystals with direct gaps over 1.2 eV, it missed the refractive index measured below the gap by 3% on average."}, "notes": ["In a magnet one shift for all transitions is crude, and those within an ion's own shell, which colour many such crystals, are missing. Local fields would lower the index and the absorption most for light polarised perpendicular to its layers. In our tests on four layered semiconductors, that index less the one within the layers was 0.2 to 0.6 too high, so a large birefringence may be half the real one, and a small one many times too small or of the wrong sign.", "The onsets share the error of HSE06's gap. In our tests on 44 magnetic insulators of 3d metals, HSE06 missed the measured gap, mostly an edge of absorption, by 0.7 eV on average, and was usually too wide.", "The remaining notes are on the crystal's structure and ground state.", "Without a U, the gap in r²SCAN+rVV10 of a compound with moments on an open d shell can be several times too narrow.", "r²SCAN+rVV10 can choose the wrong magnetic order, or give one to a crystal that really has none."], "caution": "Some of these results are doubtful; see the notes after them.", "values": {"refractive_index_at_long_wavelengths": 2.03, "electronic_permittivity": 4.14, "refractive_index_at_589_nm": 2.24, "refractive_index_at_589_nm_by_polarisation": {"at 29° from a": 1.97, "at 59° from b": 2.01, "at 38° from c": 2.67}, "birefringence_at_long_wavelengths": 0.533, "birefringence_at_589_nm": 0.692, "abbe_number": null, "onset_of_direct_absorption_at_1_per_μm_eV": 2.19, "onset_above_band_gap_eV": 0.28, "onset_of_direct_absorption_at_10_per_μm_eV": 2.9, "direct_absorption_at_589_nm_per_μm": 0.39, "efficiency_of_an_ideal_solar_cell_0.5_μm_thick_by_direct_absorption_percent": 15.4}, "structure": {"cell": {"a": 6.831, "b": 6.985, "c": 7.998, "alpha": 83.85, "beta": 65.76, "gamma": 75.52}, "sites": [["Co", "1a", 0, 0, 0], ["C", "2i", 0.1689, 0.2953, 0.6756], ["C", "2i", 0.1898, 0.9072, 0.5187], ["C", "2i", 0.1962, 1.0053, 0.3597], ["C", "2i", 0.3402, 0.5448, 0.9332], ["C", "2i", 0.4261, 0.3526, 0.9655], ["O", "2i", 0.0121, 0.181, 0.1867], ["O", "2i", 0.3375, 0.8769, 0.9367], ["N", "2i", 0.0064, 0.0957, 0.3411], ["N", "2i", 0.0874, 0.2102, 0.8132], ["N", "2i", 0.4145, 0.6924, 0.9681], ["H", "2i", 0.2159, 0.5877, 0.8771], ["H", "2i", 0.3361, 0.8318, 0.5414], ["H", "2i", 0.3479, 0.0172, 0.2449], ["H", "2i", 0.3681, 0.2308, 0.9436], ["S", "2i", 0.2848, 0.4081, 0.4873]], "relaxed_in": "r²SCAN+rVV10", "starting_structure": "a measured one from the Crystallography Open Database"}, "ground_state": {"method": "r²SCAN+rVV10", "program": "dft", "energy_above_hull_meV_per_atom": 480, "magnetic_order": "antiferromagnetic"}, "notes_on_the_results": {"notes": ["Every transition is moved up by 0.98 eV, which makes the least direct gap 2.04 eV, as in HSE06. The band gap in HSE06 is 1.91 eV, and without phonons nothing is absorbed between the two.", "The transition across r²SCAN+rVV10's least direct gap is forbidden or nearly so: its Kane energy 2|p|²/m is under 0.01 eV. The first transition at that point whose mean Kane energy is 1 eV or more lies 2.37 eV higher.", "Some polarisation reaches 1 per μm at 2.14 eV, and at 2.56 eV all of them do, a spread of 0.41 eV. The first polarisation lies at 6° from c and the last at 34° from a, 88° apart. In between, the strongest absorption falls back to 1.7 per μm, at 2.28 eV.", "Up to 9 eV, the mean ε₂, smoothed, has peaks of 3.4 at 3.3 eV, 3.5 at 4.3 eV, 4.6 at 5.9 eV and 5.0 at 6.8 eV.", "Light of 589 nm lies above the direct gap, so the index there is the real part of a complex one, which we haven't tested and which can change fast with the wavelength. The mean index rises by 0.2202 from 656 to 486 nm, for an Abbe number of 5.6, which doesn't count, since the crystal absorbs at or near those wavelengths.", "Sunlight (AM1.5G) offers 16.6 mA/cm² above the band gap of 1.91 eV, of which a film 500 nm thick on a mirror, with no reflection at its front, absorbs 10.4 by direct transitions. With only the radiative loss of a perfect absorber with that gap, a film's efficiency would be 15.4%."]}, "run_times": {"this_property": ["HSE06 single point with band energies (62 atoms, 12 k-points, bands at 9 k-points, spin-polarised): 2.3 min on 32 vCPUs (AMD EPYC).", "r²SCAN+rVV10 single point with independent-particle optics, 2 runs (62 atoms, 72 k-points, spin-polarised): 5.1 min (1 k-point for the optics, 85 empty bands) and 92 min (168 empty bands) on 16 vCPUs (AMD EPYC).", "Together these used 27 vCPU-hours."]}}